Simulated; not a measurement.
{"material": "amorphous Ga₆₂Zn₃₈ oxide", "nominal_atomic_percent": {"Ga": 26.84, "O": 56.71, "Zn": 16.45}, "how_its_cells_were_made": "The learned potential PET-MAD-S 1.6 cooled 6 melts of about 97 atoms (starting temperature 2600 to 3400 K) at 57 to 76 K/ps, with its pressure corrected to DFT's, to 45% of their starting temperature, and then to 300 K in a few ps. VASP, in r²SCAN+rVV10 without spin, then relaxed each glass's atoms and volume at 0 K. Springs kept the hot anions from pairing. So fast a quench leaves more disorder than a real glass has, and the composition may really crystallise or unmix.", "cell": "Number 4 of 6. One cell's values scatter about the glass's.", "atoms_in_the_cell": {"Ga": 26, "O": 55, "Zn": 16}, "structure": {"method": "A learned potential's quench, last relaxed in r²SCAN+rVV10 by our DFT code.", "cubic_cell_side_angstrom": 10.609, "positions_angstrom": {"Ga": [[3.64, 6.64, 8.1], [6.78, 7.4, 8.58], [4.35, 2.48, 0.78], [1.93, 9.03, 9.14], [3.3, 10.06, 1.27], [7.42, 5.18, 4.67], [3.46, 1.27, 3.69], [6.11, 4.51, 7.5], [7.68, 6.55, 0.88], [3.31, 4.76, 10.2], [6.07, 0.58, 1.82], [2.5, 1.49, 9.48], [4.31, 6.7, 4.63], [3.93, 1.83, 6.84], [4.8, 8.0, 0.47], [3.52, 9.55, 5.96], [2.98, 4.42, 6.56], [10.04, 6.99, 3.23], [10.06, 8.87, 0.95], [0.99, 2.74, 5.33], [6.9, 1.83, 9.37], [1.86, 7.0, 0.75], [8.41, 4.11, 9.96], [1.62, 5.41, 3.75], [9.18, 0.98, 0.93], [10.57, 10.38, 5.79]], "O": [[8.13, 4.72, 1.07], [10.25, 6.84, 7.11], [5.88, 5.89, 4.06], [1.26, 0.06, 9.21], [0.68, 7.86, 2.01], [0.93, 2.55, 9.47], [3.48, 9.36, 10.1], [3.81, 8.43, 4.52], [9.67, 0.18, 7.33], [3.79, 0.78, 8.27], [3.35, 5.73, 3.36], [5.99, 8.57, 9.72], [4.84, 1.77, 2.6], [5.11, 9.68, 1.61], [10.25, 10.43, 2.01], [2.46, 10.45, 2.93], [7.69, 8.45, 7.37], [5.94, 6.78, 1.28], [2.42, 5.07, 8.24], [5.05, 9.25, 6.91], [8.1, 6.61, 9.65], [2.92, 1.22, 0.7], [7.81, 0.71, 2.19], [9.14, 10.0, 10.34], [8.15, 3.62, 4.1], [1.06, 7.14, 4.41], [1.5, 4.58, 5.38], [9.6, 9.15, 4.75], [2.05, 2.45, 3.75], [6.9, 3.64, 8.93], [3.17, 8.02, 1.6], [1.64, 9.64, 5.86], [7.55, 5.0, 6.5], [5.5, 6.13, 8.16], [10.09, 3.33, 6.51], [7.56, 0.66, 5.16], [3.61, 6.64, 10.01], [4.48, 4.26, 1.02], [10.04, 4.73, 9.41], [2.56, 8.08, 7.69], [2.23, 2.6, 6.76], [3.66, 3.05, 9.62], [3.7, 6.11, 6.24], [4.03, 0.73, 5.36], [10.46, 1.33, 4.73], [8.67, 2.11, 10.02], [0.04, 5.21, 2.83], [8.86, 6.41, 4.64], [1.76, 5.16, 0.58], [4.74, 3.52, 6.7], [5.86, 1.52, 0.21], [10.25, 2.47, 1.61], [6.79, 0.44, 8.25], [8.82, 7.65, 1.83], [0.68, 7.88, 10.05]], "Zn": [[9.64, 5.18, 6.27], [2.16, 8.51, 3.39], [1.23, 7.64, 6.26], [0.82, 1.19, 2.76], [5.05, 5.4, 2.34], [8.6, 10.44, 3.7], [8.64, 2.22, 5.41], [6.58, 10.24, 6.35], [10.33, 1.18, 8.8], [10.03, 6.67, 9.04], [0.7, 3.9, 8.11], [8.84, 7.87, 5.99], [5.03, 9.98, 8.79], [0.52, 3.73, 0.41], [9.21, 3.86, 2.54], [8.4, 9.86, 8.55]]}}, "density": {"method": "The volume that VASP's r²SCAN+rVV10 gave after the learned potential's quench.", "known_error": "It was 4% from the measured density (root mean square) in 45 oxide glasses and dense films.", "g_per_cm3": 5.2}, "thermal_conductivity": {"method": "Calculated by the harmonic theory of Allen and Feldman, in r²SCAN+rVV10 without spin, by our plane-wave PAW DFT code. That relaxed the cell's atoms again at its volume, to 0.003 eV/Å, and found its force constants by perturbation theory, at 500 eV and Γ. They were interpolated to 4×4×4 wavevectors, with the long-ranged forces of the Born charges. A mode's diffusivity sums its couplings to the others by the heat flux, and we gave that sum's delta function a Gaussian's standard deviation of 1.1 meV, which is four spacings of the lower half of the modes. The modes have Bose–Einstein statistics, and the structure is frozen at every temperature. Anharmonicity, the long free paths of sound waves, any electrons' heat and a film's interfaces are left out.", "known_error": "It usually reads low, and it failed its check on films. For about 55 bulk oxide glasses at room temperature, it gave a median 0.8 of the measured value, and 0.65 to 1.1 for eight in ten. About a quarter of those were measured as diffusivities, which we multiplied by our own heat capacities. For 19 oxide and nitride films the median was 0.8 too, but that range was 0.5 to 1.6, and it predicted the changes between one laboratory's films no better than assuming none. In–Zn and In–Ga–Zn oxides read 0.45 to 0.75, and no oxide of Hf or Zr could be checked. Other temperatures are nearly unchecked, and the cold values can be much lower still, as Si₃N₄'s was at 100 K.", "at_300_k_w_per_m_k": 0.811, "along_x_y_and_z_at_300_k_w_per_m_k": [0.798, 0.84, 0.795], "by_temperature_w_per_m_k": {"100 K": 0.462, "150 K": 0.606, "200 K": 0.701, "250 K": 0.766, "300 K": 0.811, "400 K": 0.867, "500 K": 0.897, "600 K": 0.915}}, "dielectric_response": {"method": "Perturbation theory in r²SCAN+rVV10 by our DFT code, on a shifted 2×2×2 mesh, with the ions' part from the harmonic modes at Γ. One soft mode can dominate that part in a cell.", "known_error": "These weren't themselves checked against measurements. In 356 oxide cells both constants were a median 2% above those of a method in VASP, whose static constant erred by about 25% against measured oxides. That one was 1.6 to 1.8 times too high for five of nine films with much La or Zr, and only 0.4 to 0.6 of the four highest measured constants, those of Nb₂O₅, SrTa₂O₆, LaLuO₃ and a bismuth borate.", "electronic_dielectric_constant": 3.65, "static_dielectric_constant": 11.1, "mean_born_charges_e": {"Ga": 2.87, "O": -1.97, "Zn": 2.11}}, "run_times": ["r²SCAN+rVV10 relaxation, perturbation theory with a field and Allen–Feldman sums in our DFT code (97 atoms): 587 s on 16 vCPUs (AMD EPYC)."]}